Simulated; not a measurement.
{"formula": "HfMo2O8", "space_group": "C2/c", "property": "vacancy", "of": {"defect": "O vacancy", "charge": 0}, "method": {"name": "r²SCAN supercell, relaxed in a fixed cell", "program": "dft", "known_error": "In 25 pure metals the vacancy's energy was 0.3 eV from the measured one on average and up to 1.1 eV off, and O's in twelve oxides 0.8 eV and up to 1.9; no alloy or metallic compound was checked, and of magnetic compounds only two oxides, whose O vacancies were 0.3 and 0.9 eV too high."}, "notes": ["Only the neutral defect was calculated, though in a crystal with a gap a charged one may cost less.", "An element's sites are numbered in the order in which the structure lists them.", "The values leave out spin–orbit coupling.", "The remaining notes are on the crystal's structure and ground state.", "In a wide-gap oxide of Ti, V, Nb, Ta, Mo or W, the gap in r²SCAN is typically 0 to 15% below the measured edge of absorption, by our tests."], "structure": {"cell": {"a": 11.455, "b": 7.881, "c": 7.444, "beta": 122.29}, "sites": [["Hf", "4e", 0, 0.0192, 0.25], ["Mo", "8f", 0.2179, 0.2781, 0.7577], ["O", "8f", 0.093, 0.1127, 0.5799], ["O", "8f", 0.1334, 0.4629, 0.6639], ["O", "8f", 0.1451, 0.2034, 0.2872], ["O", "8f", 0.1533, 0.1644, 0.9381]], "relaxed_in": "r²SCAN", "starting_structure": "a calculated one from the Materials Project"}, "values": {"formation_energy_with_its_atom_put_in_its_element_eV": null, "element_as": null, "change_of_net_moment_muB": null}, "ground_state": {"method": "r²SCAN", "program": "dft", "energy_above_hull_meV_per_atom": 0, "magnetic_order": "none"}, "notes_on_the_results": {"notes": ["Its energy isn't settled. It moves atoms over 5.0 Å away by up to 0.5 Å, so the whole supercell is changing its structure. In a supercell of 88 atoms that repeats every 10.8 Å, the calculation gave 3.53 eV for the vacancy on O2, against O₂ molecules. A lone vacancy's energy in this crystal may be very different, so nothing here counts as a value. A learned potential (PET-OMat) gave DFT its first guess."]}, "run_times": {"this_property": ["The learned potential PET-OMat, relaxations of a supercell with a vacancy (87 atoms, 4 defect positions): 3.4 min on 16 vCPUs (AMD EPYC).", "r²SCAN relaxation in a fixed cell, 14 runs (9 k-points): from 6.1 min (87 atoms, spin-polarised, 2 steps) to 59 min (87 atoms, spin-polarised, 22 steps) on 16 vCPUs, summing to 4.6 h.", "r²SCAN single point, 25 runs (87 atoms): from 34 s (9 k-points) to 13 min (9 k-points, spin-polarised) on 16 vCPUs, summing to 2.2 h.", "r²SCAN single point, 2 runs (22 atoms): 10 s (36 k-points) and 13 s (72 k-points) on 4 vCPUs (AMD EPYC).", "Together these used 110 vCPU-hours.", "Its runs, timed or not, include those on the perfect crystal, but not any shared ones behind its element's energy."]}}